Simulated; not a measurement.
{"material": "amorphous SiO₂/largely crystalline HfO₂ with an oxide layer of 50% Lu and 50% Pa", "family": "dipole layers between amorphous silica and largely crystalline hafnia", "design": {"dopant": "Lu", "codopant": "Pa", "share": 50}, "added_cations_1e14_per_cm2": {"Lu": 3.63, "Pa": 3.63}, "method": "Learned potentials made this structure. NEP89 quenched the two films, and PET-MAD relaxed them, and then, with every mass set to 25 u, melted the middle of the stack at 5000 K, held it at 3200 K for 4.5 ps, cooled it to 1400 K in 9 ps and then to 100 K, and relaxed it. r²SCAN at 500 eV (PAW, Γ point, dipole correction) then relaxed it for up to 12 steps, towards 0.12 eV/Å. Atoms tagged 0 stayed where the potentials put them, and those tagged 2 moved as one body. The undoped stacks' and crystalline oxides' values were calculated beforehand in the DFT code, with the same PAW files. A threshold shift is the vacuum step of a blank, which is the same stack with a layer of HfO₂, less this stack's.", "check_against_measurements": "This method missed its check: for six elements, differences between mean shifts were 0.32 V off, where 0.25 was allowed and predicting no change gives 0.44. That supports a large change's direction, and not its size. The other quantities are unchecked. No measured shift was compared for Lu. No measured shift was compared for Pa.", "limits": "There is no silicon channel, gate metal or fixed charge, and the layer was put at the interface by hand. The potentials have no explicit long-range electrostatics. PET-MAD's energies favour large dipoles more than r²SCAN's do, so it probably exaggerates differences between layers. The slab's free faces can set its gap. The melt's height is fixed by an assumed volume for each oxide, which the added thickness mostly repeats.", "note": "This is one small glass. Its step scatters from glass to glass by 0.6 to 1.2 V, depending on the layer, so only the mean of many is a prediction. A state's shares are as the DFT code divides it among the atoms, and another division would give other shares.", "zero_of_the_shifts": "The blank only adds HfO₂ to HfO₂, which should shift nothing, yet its vacuum step lies 0.26 ± 0.05 V from that of the stack with no layer, for an unknown cause. So the zero of these shifts is unsure by about that much, and those from the blank were mostly more negative than the measured ones.", "threshold_shift_of_all_cells_V": {"mean": 0.011, "standard_error": 0.061, "cells": 128, "mean_from_the_stack_with_no_layer": 0.276}, "r2SCAN": {"vacuum_step_hafnia_less_silica_eV": -1.037, "slab_gap_eV": 3.082, "highest_filled_state_shares": {"O": 0.91, "Si": 0.01, "Hf": 0.02, "Lu": 0.03, "Pa": 0.04}, "lowest_empty_state_shares": {"O": 0.1, "Si": 0.0, "Hf": 0.0, "Lu": 0.0, "Pa": 0.9}, "threshold_shift_V": -0.513, "largest_force_left_eV_per_angstrom": 0.084, "dopants": {"Lu": {"effective_coordination_number": 4.92, "oxygen_bond_angstrom": 2.172, "share_of_its_oxygens_on_Si": 0.37, "share_of_its_oxygens_on_Hf": 0.42}, "Pa": {"effective_coordination_number": 5.0, "oxygen_bond_angstrom": 2.163, "share_of_its_oxygens_on_Si": 0.22, "share_of_its_oxygens_on_Hf": 0.39}}, "Si_O_Si_bridges": 41, "oxygens_on_one_Si": 14, "O_O_bonds": 0}, "structure_from_the_learned_potentials": {"cell_angstrom": [10.5, 10.5, 30.0], "elements": "O O Si O O O O O O O Si O O O Si Si O O Si Si O O Si Si O O Si O Si Si O Si Si Si Si Si O Si Si O Si O Si O O O O O Si O O O O O O Si O O O O O O O Si O O Si O O O O O Hf O O Hf O O O O O Hf Hf Hf O Hf O O O O Hf O O O Hf O O Hf Hf O O O O O O O Hf O O O Hf Hf Hf O O O O O O O O Hf O O O Hf Hf Hf O Hf O Hf O O Hf O O O O Hf Hf Hf O O Lu O O O Lu Lu Pa O O O Pa O O Pa Pa O O O Lu O O O O O", "tags": "010111010010110100001001011111000111000000000101000011110111110111111000211212212211112222212211112211211212211121122121221121121222211211221221111111111111111111111111", "positions_angstrom": [[8.918, 8.432, 8.599], [6.177, 6.28, 12.551], [9.775, 1.052, 7.365], [7.366, 7.794, 10.804], [1.755, 8.642, 12.276], [6.141, 0.662, 11.624], [4.837, 8.443, 8.197], [1.49, 10.399, 16.896], [6.283, 1.078, 8.813], [0.777, 1.049, 6.778], [7.149, 4.545, 16.886], [5.702, 6.305, 5.768], [10.236, 0.14, 13.554], [4.949, 6.539, 10.183], [7.134, 6.383, 6.641], [2.334, 9.841, 11.305], [3.78, 4.45, 5.514], [2.109, 9.531, 5.653], [1.842, 8.138, 6.494], [5.511, 2.351, 8.167], [3.209, 7.076, 19.313], [2.535, 3.349, 7.467], [4.111, 5.93, 6.164], [7.994, 3.815, 10.637], [6.579, 3.515, 7.944], [3.143, 10.089, 18.986], [0.488, 1.288, 10.172], [2.441, 4.427, 9.813], [3.609, 6.317, 17.904], [8.633, 8.573, 10.165], [4.159, 5.885, 7.788], [8.142, 3.76, 7.666], [2.794, 3.078, 9.036], [10.391, 3.453, 12.391], [2.36, 5.016, 11.307], [0.636, 7.452, 11.896], [8.94, 2.442, 7.066], [2.239, 0.499, 6.351], [9.228, 8.556, 7.008], [8.087, 7.658, 6.239], [5.133, 6.892, 8.631], [8.111, 5.044, 6.641], [3.501, 2.99, 6.203], [4.367, 2.756, 9.236], [4.866, 2.257, 6.693], [10.428, 2.085, 11.457], [2.849, 6.98, 5.845], [6.491, 4.426, 10.844], [3.508, 9.333, 8.526], [3.264, 0.193, 7.632], [6.653, 6.576, 8.183], [2.259, 8.384, 8.063], [4.915, 1.746, 14.744], [9.982, 8.148, 10.944], [1.358, 4.135, 12.219], [6.694, 7.816, 12.338], [0.204, 7.961, 6.551], [10.148, 3.212, 13.959], [7.847, 2.206, 10.653], [7.936, 8.355, 13.288], [10.142, 5.673, 15.81], [10.475, 6.836, 13.172], [8.663, 4.085, 9.177], [6.988, 0.887, 10.303], [3.412, 9.552, 10.121], [9.09, 4.258, 11.75], [5.373, 5.504, 11.377], [1.826, 1.942, 9.577], [3.451, 9.634, 14.888], [9.102, 10.183, 6.756], [2.8, 1.732, 5.42], [9.939, 0.973, 8.985], [10.3, 8.033, 24.153], [4.685, 7.259, 17.139], [2.95, 0.344, 12.388], [6.799, 2.785, 24.156], [8.44, 8.468, 16.465], [1.552, 4.078, 24.527], [3.299, 1.31, 22.766], [8.589, 5.298, 20.96], [10.298, 9.284, 22.57], [3.299, 2.784, 24.153], [6.748, 7.891, 17.335], [10.484, 9.184, 20.499], [4.994, 7.889, 21.002], [1.118, 6.482, 19.051], [8.55, 1.639, 24.58], [3.299, 6.561, 22.768], [6.8, 6.56, 22.767], [8.548, 9.328, 24.528], [8.55, 5.448, 23.055], [8.496, 10.252, 20.676], [10.3, 6.562, 22.764], [1.548, 1.637, 24.578], [10.1, 9.401, 17.118], [6.052, 9.724, 16.226], [2.125, 1.734, 14.778], [10.111, 4.01, 20.387], [3.3, 8.034, 24.155], [5.049, 1.638, 24.579], [1.51, 10.394, 20.934], [8.422, 3.512, 16.561], [10.299, 1.311, 22.767], [8.873, 0.653, 17.125], [7.458, 7.712, 19.156], [5.05, 6.888, 24.58], [1.641, 1.13, 18.633], [6.798, 9.283, 22.571], [10.298, 4.035, 22.573], [6.977, 4.704, 18.49], [6.839, 4.294, 20.377], [8.746, 1.227, 19.2], [6.801, 8.033, 24.154], [10.38, 4.974, 18.681], [6.789, 1.396, 18.485], [5.045, 4.078, 24.528], [8.546, 4.08, 24.53], [5.06, 0.006, 20.966], [6.8, 1.311, 22.768], [4.307, 1.236, 17.286], [8.552, 6.887, 24.58], [5.049, 0.197, 23.055], [10.412, 10.451, 18.932], [1.598, 4.938, 20.684], [3.299, 4.034, 22.57], [6.498, 8.905, 20.428], [3.588, 4.066, 20.299], [1.548, 0.198, 23.052], [8.32, 2.824, 20.341], [5.049, 5.448, 23.055], [5.048, 9.328, 24.528], [8.548, 0.199, 23.054], [6.799, 4.033, 22.572], [0.291, 8.622, 15.397], [3.268, 8.75, 20.554], [1.547, 9.328, 24.526], [5.088, 5.241, 20.953], [0.081, 2.27, 19.471], [3.299, 9.282, 22.57], [10.299, 2.784, 24.156], [4.865, 1.113, 19.311], [1.548, 5.448, 23.055], [1.548, 6.888, 24.58], [5.342, 2.853, 20.232], [8.334, 10.434, 12.812], [3.911, 4.96, 11.901], [8.175, 10.171, 10.472], [1.386, 7.774, 20.758], [4.873, 0.133, 13.279], [9.207, 7.254, 14.78], [0.201, 3.853, 15.992], [1.647, 6.452, 11.1], [0.956, 10.335, 10.642], [1.658, 2.645, 17.268], [1.532, 10.239, 14.398], [3.04, 2.188, 19.681], [5.478, 8.776, 12.622], [6.808, 1.291, 16.232], [3.568, 2.893, 15.888], [7.24, 6.085, 16.314], [2.094, 6.362, 17.295], [3.857, 4.763, 18.358], [3.982, 9.535, 16.976], [7.364, 0.924, 14.317], [5.904, 3.6, 16.337], [5.621, 9.466, 18.689], [2.27, 4.349, 15.315], [10.392, 8.022, 18.662]]}, "structure_after_r2SCAN": {"cell_angstrom": [10.5, 10.5, 30.0], "elements": "O O Si O O O O O O O Si O O O Si Si O O Si Si O O Si Si O O Si O Si Si O Si Si Si Si Si O Si Si O Si O Si O O O O O Si O O O O O O Si O O O O O O O Si O O Si O O O O O Hf O O Hf O O O O O Hf Hf Hf O Hf O O O O Hf O O O Hf O O Hf Hf O O O O O O O Hf O O O Hf Hf Hf O O O O O O O O Hf O O O Hf Hf Hf O Hf O Hf O O Hf O O O O Hf Hf Hf O O Lu O O O Lu Lu Pa O O O Pa O O Pa Pa O O O Lu O O O O O", "tags": "010111010010110100001001011111000111000000000101000011110111110111111000211212212211112222212211112211211212211121122121221121121222211211221221111111111111111111111111", "positions_angstrom": [[8.918, 8.432, 8.599], [6.213, 6.266, 12.526], [9.775, 1.052, 7.365], [7.327, 7.801, 10.747], [1.71, 8.633, 12.272], [6.062, 0.626, 11.58], [4.837, 8.443, 8.197], [1.366, 10.346, 16.792], [6.283, 1.078, 8.813], [0.777, 1.049, 6.778], [6.953, 4.543, 16.801], [5.702, 6.305, 5.768], [10.252, 0.22, 13.617], [4.946, 6.546, 10.181], [7.134, 6.383, 6.641], [2.333, 9.83, 11.312], [3.78, 4.45, 5.514], [2.109, 9.531, 5.653], [1.842, 8.138, 6.494], [5.511, 2.351, 8.167], [3.072, 7.075, 19.225], [2.535, 3.349, 7.467], [4.111, 5.93, 6.164], [7.976, 3.808, 10.632], [6.579, 3.515, 7.944], [2.992, 10.084, 18.899], [0.488, 1.295, 10.173], [2.445, 4.441, 9.786], [3.447, 6.318, 17.812], [8.61, 8.583, 10.154], [4.159, 5.885, 7.788], [8.142, 3.76, 7.666], [2.794, 3.078, 9.036], [10.374, 3.465, 12.394], [2.346, 5.031, 11.275], [0.61, 7.44, 11.865], [8.94, 2.442, 7.066], [2.239, 0.499, 6.351], [9.228, 8.556, 7.008], [8.087, 7.658, 6.239], [5.133, 6.892, 8.631], [8.111, 5.044, 6.641], [3.501, 2.99, 6.203], [4.367, 2.756, 9.236], [4.866, 2.257, 6.693], [10.4, 2.09, 11.451], [2.849, 6.98, 5.845], [6.468, 4.412, 10.818], [3.508, 9.333, 8.526], [3.264, 0.193, 7.632], [6.653, 6.576, 8.183], [2.259, 8.384, 8.063], [4.913, 1.71, 14.773], [9.955, 8.17, 10.942], [1.337, 4.138, 12.165], [6.66, 7.824, 12.28], [0.204, 7.961, 6.551], [10.135, 3.252, 13.964], [7.816, 2.195, 10.684], [7.905, 8.398, 13.202], [9.921, 5.643, 15.792], [10.429, 6.782, 13.11], [8.663, 4.085, 9.177], [6.954, 0.881, 10.306], [3.395, 9.539, 10.12], [9.063, 4.255, 11.752], [5.369, 5.501, 11.364], [1.829, 1.947, 9.588], [3.413, 9.549, 14.845], [9.102, 10.183, 6.756], [2.8, 1.732, 5.42], [9.939, 0.973, 8.985], [10.139, 8.035, 24.048], [4.547, 7.236, 17.058], [2.959, 0.302, 12.413], [6.639, 2.787, 24.05], [8.315, 8.426, 16.384], [1.392, 4.08, 24.422], [3.139, 1.312, 22.66], [8.443, 5.296, 20.845], [10.138, 9.286, 22.464], [3.139, 2.786, 24.048], [6.62, 7.867, 17.248], [10.335, 9.175, 20.404], [4.864, 7.876, 20.926], [0.976, 6.482, 18.966], [8.389, 1.641, 24.474], [3.139, 6.563, 22.662], [6.64, 6.562, 22.662], [8.388, 9.33, 24.422], [8.39, 5.45, 22.949], [8.347, 10.256, 20.592], [10.14, 6.564, 22.658], [1.388, 1.639, 24.472], [9.953, 9.374, 17.023], [5.948, 9.734, 16.169], [2.185, 1.688, 14.745], [9.955, 3.997, 20.283], [3.139, 8.036, 24.049], [4.889, 1.64, 24.474], [1.335, 10.418, 20.818], [8.19, 3.471, 16.492], [10.139, 1.313, 22.662], [8.711, 0.633, 17.031], [7.342, 7.715, 19.065], [4.89, 6.89, 24.474], [1.484, 1.085, 18.576], [6.638, 9.285, 22.466], [10.138, 4.037, 22.468], [6.785, 4.744, 18.401], [6.678, 4.299, 20.282], [8.586, 1.211, 19.11], [6.64, 8.035, 24.049], [10.289, 4.912, 18.54], [6.644, 1.362, 18.418], [4.885, 4.08, 24.423], [8.386, 4.082, 24.424], [4.892, -0.009, 20.86], [6.639, 1.313, 22.662], [4.199, 1.232, 17.216], [8.392, 6.889, 24.474], [4.889, 0.199, 22.949], [10.249, 10.427, 18.822], [1.426, 4.955, 20.599], [3.139, 4.036, 22.464], [6.357, 8.893, 20.332], [3.424, 4.052, 20.221], [1.388, 0.2, 22.947], [8.162, 2.835, 20.211], [4.889, 5.45, 22.95], [4.888, 9.33, 24.422], [8.388, 0.201, 22.949], [6.639, 4.035, 22.466], [0.159, 8.604, 15.302], [3.151, 8.743, 20.464], [1.387, 9.33, 24.42], [4.92, 5.239, 20.848], [-0.076, 2.249, 19.389], [3.139, 9.284, 22.465], [10.139, 2.786, 24.05], [4.722, 1.128, 19.227], [1.388, 5.45, 22.95], [1.388, 6.89, 24.474], [5.181, 2.861, 20.139], [8.412, 10.49, 12.772], [3.893, 4.986, 11.879], [8.156, 10.177, 10.455], [1.247, 7.783, 20.662], [4.909, 0.074, 13.313], [9.121, 7.226, 14.689], [0.052, 3.866, 16.073], [1.626, 6.464, 11.053], [0.957, 10.347, 10.657], [1.473, 2.573, 17.176], [1.52, 10.172, 14.402], [2.881, 2.186, 19.577], [5.388, 8.704, 12.567], [6.68, 1.298, 16.141], [3.458, 2.885, 15.847], [7.054, 6.069, 16.211], [1.933, 6.431, 17.204], [3.644, 4.756, 18.267], [3.888, 9.498, 16.936], [7.25, 0.777, 14.235], [5.677, 3.632, 16.28], [5.459, 9.411, 18.604], [2.066, 4.317, 15.387], [10.246, 8.005, 18.568]]}, "run_times": ["melt and quench of 2 cells with the learned potential PET-MAD, 64 runs (168 atoms): 2,762 to 5,632 s each on 4 vCPUs (AMD EPYC, Intel Xeon).", "r²SCAN relaxation, 128 runs (168 atoms): 359 to 2,607 s each on 16 vCPUs (AMD EPYC, Intel Xeon).", "HSE06 single point, 4 runs (168 atoms): 468 to 1,078 s each on 16 vCPUs (AMD EPYC, Intel Xeon)."]}